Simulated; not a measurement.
{"formula": "KErO2", "space_group": "R-3m", "property": "refractive index and optical absorption", "method": {"name": "r²SCAN by independent particles, moved to HSE06's gap, without excitons, local fields, phonons or spin–orbit coupling", "program": "our DFT code"}, "notes": ["The 4f electrons of Er are held in the core, so every transition from or to them is missing, and the real crystal can absorb light below these onsets.", "The remaining notes are on the crystal's structure and ground state.", "Er is calculated as trivalent, with its 4f electrons held in the core, so their moment and levels are left out. Its PAW file is pslibrary's, regenerated with an added f projector that was set by agreement with VASP.", "The gap in r²SCAN is usually too narrow, but the 4f levels that are left out, above all Pr's and Tb's, can really lie inside a wide gap, and make the real one narrower still."], "caution": "The crystal's structure or ground state is in some doubt; see the notes after the results.", "structure": {"cell": {"a": 3.409, "c": 18.545}, "sites": [["K", "3a", 0, 0, 0], ["Er", "3b", 0, 0, 0.5], ["O", "6c", 0, 0, 0.2282]], "relaxed_in": "r²SCAN", "starting_structure": "a calculated one from the Materials Project"}, "values": {"refractive_index_at_long_wavelengths": 1.8, "electronic_permittivity": 3.25, "refractive_index_at_589_nm": 1.83, "refractive_index_at_589_nm_by_polarisation": {"across c": 1.85, "along c": 1.78}, "birefringence_at_long_wavelengths": 0.067, "birefringence_at_589_nm": 0.072, "abbe_number": 43, "onset_of_direct_absorption_at_1_per_μm_eV": 5.72, "onset_above_band_gap_eV": 0.08, "onset_of_direct_absorption_at_10_per_μm_eV": 5.88, "direct_absorption_at_589_nm_per_μm": 0, "efficiency_of_an_ideal_solar_cell_0.5_μm_thick_by_direct_absorption_percent": 0.0}, "ground_state": {"method": "r²SCAN", "program": "our DFT code", "energy_above_hull_meV_per_atom": 0, "magnetic_order_without_4f_moments": "none"}, "notes_on_the_results": {"notes": ["Every transition is moved up by 0.90 eV, which makes the least direct gap 5.69 eV, as in HSE06. The band gap in HSE06 is 5.64 eV, and without phonons nothing is absorbed between the two.", "The transition across r²SCAN's least direct gap, at Γ, is allowed: its Kane energy 2|p|²/m is 4.01 eV, as a mean over polarisations (6.0 across c and 0.00 along c). That is summed over the 2 transitions within about 0.03 eV of the lowest.", "The polarisations' onsets lie close together: their spread, from where one reaches 1 per μm to where all do, is 0.05 eV.", "Up to 13 eV, the mean ε₂, smoothed, has peaks of 2.8 at 7.0 eV, 2.9 at 8.2 eV, 4.2 at 10.3 eV and 3.9 at 11.8 eV.", "The onsets share the error of HSE06's gap. In our tests on crystals other than halides to which it gave 4 to 6 eV, HSE06 missed 14 measured band gaps by 0.4 eV on average, nearly always too narrow, and 28 edges of absorption by as much, either way.", "The remaining notes are on the crystal's structure and ground state.", "Learned potentials relaxed some other structures of this formula and put them higher, and DFT didn't calculate them, so one may still be lower."], "on_the_method": {"known_error": "We have no test with 4f electrons held in the core, and in our tests on 54 other crystals with direct gaps over 1.2 eV, it missed the refractive index measured below the gap by 3% on average."}}, "run_times": {"this_property": ["Our DFT code, HSE06 single point with band energies (4 atoms, 100 k-points, bands at 3 k-points): 18 s on 16 vCPUs (AMD EPYC).", "Our DFT code, r²SCAN single point with independent-particle optics, 2 runs (4 atoms, 256 k-points): 3 s (1 k-point for the optics, 14 empty bands) and 22 s (19 empty bands) on 4 vCPUs (AMD EPYC).", "Together these used 6.5 vCPU-minutes."]}}